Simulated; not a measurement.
{"formula": "TaMoIrPt", "space_group": "Pmmm", "property": "Mössbauer parameters", "of": {"nucleus": "193Ir"}, "method": {"name": "r²SCAN", "program": "dft", "known_error": "These runs use's own PAW data, which differ from the ground state's."}, "notes": ["Spin–orbit coupling is left out, which can move the gradients at and beside Ta, Ir and Pt. In our tests it moved some heavy elements' by next to nothing, and Bi's in Bi₂Se₃ by over half."], "values": {"sites": {"Ir": {"isomer_shift_mm_per_s": 0.77, "quadrupole_splitting_mm_per_s": -1.32, "Vzz_1e21_V_per_m2": -8.54, "asymmetry": 0.19, "Vzz_axis": "along c"}}}, "structure": {"cell": {"a": 3.924, "b": 3.931, "c": 3.993}, "sites": [["Ta", "1a", 0, 0, 0], ["Mo", "1f", 0.5, 0.5, 0], ["Ir", "1d", 0.5, 0, 0.5], ["Pt", "1g", 0, 0.5, 0.5]], "relaxed_in": "r²SCAN", "starting_structure": "a calculated one from the Alexandria database"}, "ground_state": {"method": "r²SCAN", "program": "dft", "energy_above_hull_meV_per_atom": 25, "magnetic_order": "none"}, "notes_on_the_results": {"notes": ["The parameters are for atoms at rest. Velocities are for the γ ray of 73 keV. The splitting has the sign of eQVzz, for the ground level's tabulated quadrupole moment Q of +751 mb (Stone, IAEA, INDC(NDS)-0833, 2021).", "By Löwdin's projections in the DFT code, Ir's d orbitals hold 7.90 electrons, and dxy + dx²−y² − (dxz + dyz)/2 − dz² is +0.01, with z along the axis of Vzz. These counts move charge from anions to cations, so they compare only between sites with like neighbours, and to about 0.03 electron. A positive imbalance makes Vzz more positive, but uneven p orbitals, which aren't counted, often outweigh it.", "The isomer shift is against Ir metal, from the density at the nucleus by a straight line that is fitted to the measured shifts of 7 sites. So few sites make the known error itself unsure, and five of them are complex ions, which we calculated in salts of our own choice."]}, "run_times": {"this_property": ["r²SCAN single point with electric field gradients (4 atoms, 16,000 k-points): 3.0 min on 4 vCPUs (Intel Xeon).", "r²SCAN single point with electric field gradients on a coarser k-mesh as a check (4 atoms, 6,300 k-points): 62 s on 4 vCPUs (Intel Xeon).", "r²SCAN single point (4 atoms, 3,380 k-points): 37 s on 4 vCPUs (AMD EPYC).", "Together these used 19 vCPU-minutes."]}}